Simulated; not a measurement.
{"formula": "Ti3Rh2Cu", "space_group": "P4/mmm", "property": "plasma frequency and Fermi velocity", "method": {"name": "r²SCAN", "program": "The DFT code and BoltzTraP2 26.3.1", "known_error": "In our tests on 28 metals, its plasma frequencies missed the measured ones by 13% in the median and were mostly too high, most of all in the magnets Fe and FeSn, at 1.7 and 2.6 times the measured."}, "notes": ["BoltzTraP2 interpolated the bands from 1984 irreducible k-points. The sums over the Fermi surface are at 300 K, without spin–orbit coupling. The plasma frequency is Drude's, unscreened. All electrons are taken to have one mean free path λ, which isn't calculated. Correlations that make electrons heavier are left out.", "These are the figures of the magnetic order that is given, and can change much with that order."], "caution": "The crystal's structure or ground state is in some doubt; see the notes after the results.", "values": {"plasma_frequency_eV": 3.51, "rms_fermi_velocity_1e5_m_per_s": 3.01, "resistivity_times_mean_free_path_1e-16_ohm_m2": 12.8, "lowest_plasma_frequency_eV": 1.68, "highest_plasma_frequency_eV": 4.13, "resistivity_times_mean_free_path_along_best_axis_1e-16_ohm_m2": 9.22, "resistivity_times_mean_free_path_along_worst_axis_1e-16_ohm_m2": 59.8}, "structure": {"cell": {"a": 3.02, "c": 9.6}, "sites": [["Ti", "1a", 0, 0, 0], ["Ti", "2g", 0, 0, 0.3366], ["Rh", "2h", 0.5, 0.5, 0.1641], ["Cu", "1d", 0.5, 0.5, 0.5]], "relaxed_in": "r²SCAN", "starting_structure": "a calculated one from the Alexandria database"}, "ground_state": {"method": "r²SCAN", "program": "dft", "energy_above_hull_meV_per_atom": 51, "magnetic_order": "antiferromagnetic"}, "notes_on_the_results": {"notes": ["The plasma frequency is 4.13 eV in the ab plane and 1.68 along c, with a root mean square of 3.51. On their own k-mesh, these sums have 0.76 states per eV and atom at the Fermi level.", "The resistivity times λ is 9.22 × 10⁻¹⁶ Ω m² in the ab plane and 59.8 along c, with a harmonic mean of 12.8.", "The remaining notes are on the crystal's structure and ground state.", "DFT often gives a metal weak moments that the real one lacks, so this one's may not be real."]}, "run_times": {"this_property": ["r²SCAN single point with band energies, 14 runs (12 atoms, 512 k-points, spin-polarised): from 22 s (bands at 397 k-points) to 93 s (bands at 384 k-points) on 16 vCPUs, summing to 11 min.", "BoltzTraP2, band interpolation and Boltzmann transport, 5 runs (12 atoms, 26 bands): from 6 s (63 irreducible k-points) to 41 s (1,984 irreducible k-points) on 4 vCPUs (AMD EPYC), summing to 76 s.", "Together these used 3.1 vCPU-hours."]}}